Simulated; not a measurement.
{"material": "AuAl₂ on GaN(000-1)", "family": "contacts to nitride semiconductors", "design": {"semiconductor": "GaN", "face": "(000-1)", "contact": "AuAl2"}, "name": "AuAl₂ on GaN(000-1)", "semiconductor": "GaN", "semiconductor_face": "(000-1)", "contact": "AuAl2", "contact_structure": "fluorite type", "contact_space_group": "Fm-3m", "spin": "none, so any magnetic order is left out", "terminating_element": null, "segregated_element": null, "method": "Periodic cells of alternating semiconductor and contact, each with two interfaces and its own orientation of the contact, which takes the strain. The learned potential PET-MAD chose each cell's endings and arrangement. Our DFT code then relaxed all but the semiconductor's middle in r²SCAN (PAW, 480 eV). A barrier joins r²SCAN's Fermi level to the bulk's HSE06 band edges through the electrostatic potential in that middle, with spin–orbit coupling in the valence edge. It is the named face's, and the interface energy is the mean of that face's and the opposite one's. The interface energy is against the bulk semiconductor and the strained contact, whose strain energy is the learned potential's, at the chemical potentials given, which are in the middle of any range that is left free, and against the pure element for any added atoms. That with no reservoir has each cell at the potentials that favour it least, of those that the two crystals allow. A relaxation has settled once its forces are under 0.12 eV/Å and the next step promises under 0.03 eV, or once they are under 0.35 eV/Å and two steps have gained under 0.03 eV.", "check_against_measurements": {"summary": "This method failed its comparison with measurements on such contacts. Against published electron barriers of 13 contacts on GaN and AlN, it was 1.16 eV off (root mean square), though studies of n-type and p-type layers differ by more than that among themselves. Within one study, the difference between two contacts was 1.00 eV off, which is worse than the 0.42 eV of predicting none. AlGaN₂, BN, most compounds and interface energies are unchecked. That comparison came before the search was made to favour stoichiometric faces, and a rerun of most of its cases was still worse than predicting none. The calculated gaps of GaN and AlN are 3.15 and 5.61 eV, against a measured 3.43 (Liu et al., MRS Proceedings) and 6.02 (Physical Review B 82, 075208, 2010). So these values are this method's, and aren't known to be a real contact's.", "properties": {}}, "notes": ["with one cell, the barrier is that of the arrangement found, and another search could give a different one", "on this polar face the barrier is rough, as the potential's slope in the semiconductor's middle is followed in a straight line to the face", "every interface is clean and at 0 K; the search lets the outer 3 to 4 Å of each crystal mix, which for a reactive metal can take up most or all of the contact, as that may be only 11 Å thick", "the search is short and can miss the lowest arrangement, and the barriers have no image lowering or band bending", "the k-mesh is shifted to leave out the zone's centre, so states at a band's very edge aren't sampled; a negative barrier means that the Fermi level lies in the band, and its size is rough", "VASP supplied the band edges' small steps from the k-mesh to the true extrema, and the spin–orbit shift", "in choosing the cells, any more or less N than a stoichiometric face has was priced at whichever end of the semiconductor's range of chemical potentials favours it least", "the search could add or remove outer atoms, so the element that meets the contact needn't be the one that usually ends this face"], "caution": "Some of these results are doubtful; see the notes after them.", "electron_barrier_eV": 0.77, "hole_barrier_eV": 2.38, "hse06_band_gap_eV": 3.15, "interface_energy_J_per_m2": 0.99, "interface_energy_with_no_reservoir_J_per_m2": 1.87, "values_are": "means over the cells", "cells_without_a_result": 0, "barrier_standard_error_eV": 0.27, "barrier_standard_error_is": "from the 0.27 eV by which such a contact's cells usually scatter", "chemical_potentials_against_the_elements_eV": {"Ga": -0.65, "N": -0.65, "Au": -0.73, "Al": -0.36}, "cells": [{"contact_face": "(111)", "contact_strains_percent": [-0.8, -0.8], "area_angstrom2": 61.6, "formula": "Al32Au12Ga55N61", "electron_barrier_eV": 0.77, "hole_barrier_eV": 2.38, "interface_energy_J_per_m2": 0.99, "rough_electron_barrier_at_the_opposite_face_eV": 1.22, "depth_of_the_deepest_atom_whose_bonding_differs_from_the_bulks_angstrom": 5.2, "k_mesh": [4, 4, 1], "largest_force_eV_per_angstrom": 0.125, "relaxation_settled": true, "thickest_mixed_layer_angstrom": 1.1, "contact_atoms": 44, "contact_atoms_over_3.6_angstrom_from_the_semiconductors": 21, "structure_from_the_learned_potential": {"lattice_angstrom": [[6.377, 5.523, 0.0], [-7.971, 2.761, 0.0], [5.426, 0.336, 34.038]], "species": ["Au", "Au", "Au", "Au", "Al", "Al", "Al", "Al", "Ga", "N", "Al", "N", "N", "N", "N", "Al", "Al", "Al", "N", "Ga", "Ga", "N", "Ga", "Ga", "N", "N", "Ga", "N", "N", "N", "Ga", "Ga", "Ga", "Ga", "Ga", "Ga", "Ga", "Ga", "Ga", "N", "N", "N", "N", "N", "N", "N", "Ga", "Ga", "Ga", "Ga", "Ga", "Ga", "Ga", "N", "N", "N", "N", "N", "N", "N", "Ga", "Ga", "Ga", "Ga", "Ga", "Ga", "Ga", "N", "N", "N", "N", "N", "N", "N", "Ga", "Ga", "Ga", "Ga", "Ga", "Ga", "Ga", "N", "N", "N", "N", "N", "N", "N", "Ga", "Ga", "Ga", "Ga", "Ga", "Ga", "Ga", "N", "N", "N", "N", "N", "N", "N", "Ga", "Ga", "Ga", "Ga", "Ga", "Ga", "Ga", "N", "N", "N", "N", "N", "N", "N", "Ga", "Al", "Ga", "Ga", "Ga", "Ga", "Al", "N", "N", "N", "N", "N", "N", "N", "Al", "Al", "Al", "Al", "Al", "Au", "Au", "Au", "Au", "Al", "Al", "Al", "Al", "Al", "Al", "Al", "Al", "Al", "Au", "Au", "Au", "Au", "Al", "Al", "Al", "Al", "Al", "Al", "Al", "Al"], "cartesian_positions_angstrom": [[2.664, 4.986, -13.39], [-0.447, 2.457, -13.598], [-1.468, 6.594, -12.975], [-4.326, 3.589, -12.948], [-6.83, 3.446, -12.638], [-3.879, 6.021, -12.084], [-3.316, 1.417, -11.747], [1.595, 4.506, -11.177], [-1.587, 5.049, -10.797], [4.705, 6.287, -10.8], [-1.746, 7.848, -10.685], [0.971, 1.09, -10.75], [3.152, 3.466, -10.284], [0.024, 3.957, -10.515], [2.017, 6.127, -10.363], [-5.197, 4.21, -10.486], [-0.542, 2.191, -10.376], [3.577, 5.348, -9.728], [-4.657, 3.196, -9.017], [1.577, 6.746, -8.606], [-2.862, 3.972, -8.848], [-1.347, 2.76, -8.706], [0.196, 3.917, -8.423], [-1.57, 6.658, -8.296], [3.346, 5.595, -7.815], [0.117, 5.73, -7.686], [-5.996, 3.609, -7.594], [1.612, 2.829, -7.516], [-3.022, 5.501, -7.542], [0.126, 0.134, -7.395], [-1.428, 1.308, -7.517], [3.288, 3.536, -8.001], [-4.811, 2.815, -5.606], [-3.127, 5.474, -5.556], [-1.619, 2.72, -5.502], [0.039, 5.568, -5.639], [0.036, -0.027, -5.434], [1.552, 2.804, -5.498], [3.177, 5.521, -5.498], [-6.415, 3.744, -4.811], [3.213, 3.672, -4.96], [-3.19, 3.669, -4.874], [-1.556, 6.412, -4.902], [-1.605, 0.84, -4.83], [-0.031, 3.732, -4.928], [1.61, 6.46, -4.931], [-6.377, 3.682, -2.917], [3.188, 3.682, -2.917], [-3.188, 3.682, -2.917], [-1.594, 6.443, -2.917], [-1.594, 0.92, -2.917], [0.0, 3.682, -2.917], [1.594, 6.443, -2.917], [-4.783, 2.761, -2.277], [-3.188, 5.522, -2.277], [-1.594, 2.761, -2.277], [0.0, 5.522, -2.277], [0.0, 0.0, -2.277], [1.594, 2.761, -2.277], [3.188, 5.522, -2.277], [-4.783, 2.761, -0.32], [-3.188, 5.522, -0.32], [-1.594, 2.761, -0.32], [0.0, 5.522, -0.32], [0.0, 0.0, -0.32], [1.594, 2.761, -0.32], [3.188, 5.522, -0.32], [-6.377, 3.682, 0.32], [3.188, 3.682, 0.32], [-3.188, 3.682, 0.32], [-1.594, 6.443, 0.32], [-1.594, 0.92, 0.32], [0.0, 3.682, 0.32], [1.594, 6.443, 0.32], [-6.377, 3.682, 2.277], [3.188, 3.682, 2.277], [-3.188, 3.682, 2.277], [-1.594, 6.443, 2.277], [-1.594, 0.92, 2.277], [0.0, 3.682, 2.277], [1.594, 6.443, 2.277], [-4.783, 2.761, 2.917], [-3.188, 5.522, 2.917], [-1.594, 2.761, 2.917], [0.0, 5.522, 2.917], [0.0, 0.0, 2.917], [1.594, 2.761, 2.917], [3.188, 5.522, 2.917], [-4.791, 2.758, 4.864], [-3.189, 5.524, 4.87], [-1.58, 2.762, 4.862], [0.005, 5.518, 4.865], [0.004, 0.01, 4.864], [1.589, 2.766, 4.86], [3.185, 5.534, 4.866], [-6.377, 3.695, 5.526], [3.175, 3.689, 5.495], [-3.184, 3.664, 5.482], [-1.584, 6.452, 5.491], [-1.593, 0.926, 5.516], [0.006, 3.681, 5.546], [1.587, 6.443, 5.523], [-3.184, 3.627, 7.41], [-1.57, 6.458, 7.425], [3.155, 3.699, 7.43], [-1.595, 0.933, 7.46], [-6.374, 3.712, 7.475], [1.57, 6.442, 7.475], [0.024, 3.686, 7.506], [-3.195, 5.501, 7.912], [3.187, 5.533, 8.095], [-4.794, 2.767, 8.111], [-0.005, 0.016, 8.106], [-0.025, 5.524, 8.156], [-1.572, 2.77, 8.153], [1.619, 2.768, 8.228], [-3.209, 5.435, 9.763], [-4.816, 2.719, 9.986], [3.135, 5.554, 10.042], [-0.025, 0.023, 10.04], [-1.522, 2.803, 10.109], [-0.045, 5.563, 10.142], [1.703, 2.76, 10.152], [-3.262, 3.658, 10.556], [1.562, 6.492, 10.622], [-1.766, 6.43, 10.634], [3.325, 3.694, 10.673], [-6.35, 3.639, 10.717], [-1.631, 0.966, 10.786], [0.165, 3.698, 10.818], [-3.169, 6.662, 11.923], [-3.5, 3.805, 12.384], [-6.4, 3.159, 12.588], [-1.94, 1.279, 12.657], [0.623, 3.909, 12.684], [1.756, 6.7, 13.07], [2.474, 2.413, 13.856], [-2.138, 7.859, 13.903], [-1.525, 3.533, 13.951], [-3.034, 5.544, 14.386], [3.075, 4.9, 14.482], [-0.339, 5.98, 14.49], [0.158, 1.837, 14.819], [-4.084, 2.989, 14.825], [-1.477, 3.559, 16.507], [2.484, 2.284, 16.473], [1.701, 6.366, 16.483], [5.746, 5.015, 16.46], [-3.889, 3.123, 17.373], [0.105, 1.778, 17.462], [-0.612, 5.843, 17.266], [3.303, 4.623, 17.257], [1.001, 4.004, 18.365], [-3.078, 5.5, 17.925], [-2.28, 1.332, 18.371], [-6.293, 2.663, 18.147], [-3.927, 3.22, 19.94], [0.069, 1.659, 20.104], [-0.504, 5.812, 19.851], [3.334, 4.614, 19.946]]}, "structure_relaxed_in_r2scan": {"lattice_angstrom": [[6.377, 5.523, 0.0], [-7.971, 2.761, 0.0], [5.357, 0.298, 34.173]], "species": ["Au", "Au", "Au", "Au", "Al", "Al", "Al", "Al", "Ga", "N", "Al", "N", "N", "N", "N", "Al", "Al", "Al", "N", "Ga", "Ga", "N", "Ga", "Ga", "N", "N", "Ga", "N", "N", "N", "Ga", "Ga", "Ga", "Ga", "Ga", "Ga", "Ga", "Ga", "Ga", "N", "N", "N", "N", "N", "N", "N", "Ga", "Ga", "Ga", "Ga", "Ga", "Ga", "Ga", "N", "N", "N", "N", "N", "N", "N", "Ga", "Ga", "Ga", "Ga", "Ga", "Ga", "Ga", "N", "N", "N", "N", "N", "N", "N", "Ga", "Ga", "Ga", "Ga", "Ga", "Ga", "Ga", "N", "N", "N", "N", "N", "N", "N", "Ga", "Ga", "Ga", "Ga", "Ga", "Ga", "Ga", "N", "N", "N", "N", "N", "N", "N", "Ga", "Ga", "Ga", "Ga", "Ga", "Ga", "Ga", "N", "N", "N", "N", "N", "N", "N", "Ga", "Al", "Ga", "Ga", "Ga", "Ga", "Al", "N", "N", "N", "N", "N", "N", "N", "Al", "Al", "Al", "Al", "Al", "Au", "Au", "Au", "Au", "Al", "Al", "Al", "Al", "Al", "Al", "Al", "Al", "Al", "Au", "Au", "Au", "Au", "Al", "Al", "Al", "Al", "Al", "Al", "Al", "Al"], "cartesian_positions_angstrom": [[2.685, 4.984, -13.418], [-0.354, 2.465, -13.745], [-1.428, 6.581, -13.039], [-4.273, 3.582, -12.989], [-6.797, 3.449, -12.692], [-3.873, 6.013, -12.083], [-3.341, 1.408, -11.74], [1.625, 4.524, -11.174], [-1.599, 5.075, -10.782], [4.713, 6.274, -10.855], [-1.729, 7.872, -10.721], [0.979, 1.106, -10.81], [3.15, 3.476, -10.3], [0.021, 3.982, -10.588], [2.027, 6.136, -10.349], [-5.196, 4.201, -10.512], [-0.54, 2.204, -10.439], [3.596, 5.379, -9.722], [-4.664, 3.208, -9.031], [1.59, 6.737, -8.58], [-2.865, 3.979, -8.832], [-1.354, 2.74, -8.816], [0.172, 3.896, -8.437], [-1.571, 6.684, -8.286], [3.334, 5.605, -7.821], [0.101, 5.71, -7.692], [-6.001, 3.614, -7.606], [1.606, 2.84, -7.521], [-3.028, 5.521, -7.545], [0.114, 0.15, -7.407], [-1.447, 1.377, -7.518], [3.278, 3.547, -8.021], [-4.812, 2.817, -5.6], [-3.129, 5.476, -5.555], [-1.628, 2.707, -5.528], [0.032, 5.56, -5.634], [0.026, -0.014, -5.446], [1.546, 2.805, -5.501], [3.191, 5.529, -5.498], [-6.419, 3.744, -4.804], [3.208, 3.673, -4.946], [-3.194, 3.675, -4.859], [-1.558, 6.42, -4.898], [-1.602, 0.827, -4.795], [-0.029, 3.732, -4.905], [1.608, 6.458, -4.923], [-6.377, 3.682, -2.917], [3.188, 3.682, -2.917], [-3.188, 3.682, -2.917], [-1.594, 6.443, -2.917], [-1.594, 0.92, -2.917], [0.0, 3.682, -2.917], [1.594, 6.443, -2.917], [-4.783, 2.761, -2.277], [-3.188, 5.522, -2.277], [-1.594, 2.761, -2.277], [0.0, 5.522, -2.277], [0.0, 0.0, -2.277], [1.594, 2.761, -2.277], [3.188, 5.522, -2.277], [-4.783, 2.761, -0.32], [-3.188, 5.522, -0.32], [-1.594, 2.761, -0.32], [0.0, 5.522, -0.32], [0.0, 0.0, -0.32], [1.594, 2.761, -0.32], [3.188, 5.522, -0.32], [-6.377, 3.682, 0.32], [3.188, 3.682, 0.32], [-3.188, 3.682, 0.32], [-1.594, 6.443, 0.32], [-1.594, 0.92, 0.32], [0.0, 3.682, 0.32], [1.594, 6.443, 0.32], [-6.377, 3.682, 2.277], [3.188, 3.682, 2.277], [-3.188, 3.682, 2.277], [-1.594, 6.443, 2.277], [-1.594, 0.92, 2.277], [0.0, 3.682, 2.277], [1.594, 6.443, 2.277], [-4.783, 2.761, 2.917], [-3.188, 5.522, 2.917], [-1.594, 2.761, 2.917], [0.0, 5.522, 2.917], [0.0, 0.0, 2.917], [1.594, 2.761, 2.917], [3.188, 5.522, 2.917], [-4.79, 2.756, 4.866], [-3.188, 5.522, 4.874], [-1.579, 2.76, 4.863], [0.006, 5.517, 4.868], [0.006, 0.008, 4.867], [1.591, 2.765, 4.862], [3.186, 5.532, 4.868], [-6.374, 3.695, 5.523], [3.177, 3.689, 5.492], [-3.182, 3.662, 5.478], [-1.582, 6.451, 5.488], [-1.591, 0.924, 5.51], [0.009, 3.681, 5.539], [1.588, 6.443, 5.519], [-3.181, 3.626, 7.411], [-1.565, 6.456, 7.431], [3.16, 3.701, 7.435], [-1.59, 0.932, 7.46], [-6.372, 3.712, 7.479], [1.574, 6.439, 7.478], [0.029, 3.686, 7.507], [-3.191, 5.5, 7.897], [3.194, 5.537, 8.085], [-4.79, 2.763, 8.104], [-0.002, 0.015, 8.098], [-0.018, 5.521, 8.148], [-1.568, 2.77, 8.139], [1.623, 2.768, 8.222], [-3.199, 5.429, 9.753], [-4.814, 2.711, 9.992], [3.146, 5.559, 10.047], [-0.02, 0.022, 10.046], [-1.522, 2.799, 10.105], [-0.034, 5.556, 10.154], [1.714, 2.762, 10.163], [-3.253, 3.649, 10.538], [1.569, 6.488, 10.62], [-1.752, 6.425, 10.605], [3.344, 3.698, 10.649], [-6.344, 3.643, 10.71], [-1.622, 0.97, 10.779], [0.163, 3.688, 10.815], [-3.146, 6.638, 11.913], [-3.485, 3.777, 12.373], [-6.398, 3.2, 12.594], [-1.9, 1.28, 12.67], [0.57, 3.835, 12.702], [1.828, 6.794, 13.048], [2.431, 2.439, 13.912], [-2.111, 7.853, 13.892], [-1.542, 3.559, 14.011], [-3.065, 5.552, 14.281], [3.108, 4.932, 14.506], [-0.343, 5.996, 14.508], [0.118, 1.817, 14.846], [-4.07, 3.025, 14.875], [-1.533, 3.523, 16.578], [2.423, 2.206, 16.513], [1.619, 6.356, 16.537], [5.735, 4.976, 16.453], [-3.948, 3.082, 17.447], [0.059, 1.745, 17.526], [-0.676, 5.802, 17.35], [3.255, 4.597, 17.204], [1.002, 3.984, 18.414], [-3.153, 5.492, 17.95], [-2.319, 1.277, 18.43], [-6.342, 2.623, 18.233], [-3.95, 3.164, 20.007], [0.046, 1.653, 20.146], [-0.46, 5.748, 19.92], [3.284, 4.555, 19.98]]}}], "notes_on_the_results": {"notes": ["in cell 1 one or more of the contact's atoms have at least four N neighbours, as in their nitride, which the mixed layer's thickness can miss; the barrier is that of this reacted interface", "in cell 1 the two interfaces together hold much more N than the semiconductor's formula gives, as the search could add and remove atoms; a real contact with less N to draw on could have another barrier", "the search could add or remove atoms at the chemical potentials given, as if from a reservoir, and the interface energy includes what that gained; had the two crystals been their only source, with pure elements left over, the same cells would give 1.87 J/m², or less if those elements reacted in turn"]}, "run_times": ["structure search with the learned potential PET-MAD (160 atoms): 974 s on 16 vCPUs (AMD EPYC).", "r²SCAN relaxation in our DFT code (160 atoms): 243 s on 16 vCPUs (AMD EPYC).", "r²SCAN single point in our DFT code (160 atoms): 719 s on 16 vCPUs (AMD EPYC)."]}